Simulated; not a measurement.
{"material": "amorphous Ti₀.₉Sm₀.₁O₁.₉₅ on Si", "family": "amorphous insulators on silicon, germanium and other cubic channels", "design": {"channel": "Si", "host": "Ti", "guest": "Sm", "share": 0.1, "nitrogen": 0}, "what": "one cell of amorphous Ti₀.₉Sm₀.₁O₁.₉₅", "formula": "Sm4Ti31O68", "method": "Quenched from the melt with the learned potential PET-MAD, which also gave the vibrations, and relaxed with its cell in r²SCAN (our DFT code). The gap with vibrations is from one snapshot, so its difference from the gap at rest is noisy. A gap is at Γ. It passes over one filled level for every 20 anions, and up to as many empty ones that are spread over fewer than ten atoms. The number of empty levels that are passed over is 0 in r²SCAN, 0 in HSE06, and in dielectric-dependent PBE0 0 at rest and 3 in the snapshot. So those four gaps may not all end on the same level. With no empty level passed over in each, and the same filled ones, the gaps would be 3.31, 4.49, 5.05 and 4.71 eV. Our DFT code is version 0.2.0, and VASP is version 6.6.1, in our patched build r10. PET-MAD gives forces in two ways, as the gradient of its energy and by a quicker direct prediction, which needn't agree with it. This cell was quenched with the gradient, and the glasses in the method's own check against measurements with the direct forces. The optical permittivity is from r²SCAN in VASP.", "check_against_measurements": {"summary": "This method failed its check, against internal photoemission from one group on 12 channels and photoemission from seven groups on silicon. Between channels, a change in the insulator's conduction edge over the channel's valence edge was 0.68 eV off (root mean square), where 0.5 was allowed and predicting no change gives 0.70. A change of insulator was 0.69 eV off for electrons, against 0.64, and 0.87 for holes, against 0.92. Without silica, both were about twice as far off as predicting no change. Against internal photoemission, the conduction edges of insulators other than silica lay 0.5 eV too low on silicon, on average, and 0.5 eV too high on germanium. Barriers for holes were 0.7 eV too high on average, and Al₂O₃'s and HfO₂'s on silicon 0.9 to 2.3 eV too high. Nine of the alloy channels weren't compared, SiGe among them. The channel's gap, which the barrier for electrons subtracts, is unchecked, as are the density, the permittivity and the bonds.", "properties": {}}, "known_limit": "Where our DFT code holds a lanthanide's 4f shell in the core, it uses pslibrary's PAW files with an added f projector. That projector was set by agreement with VASP, so a repeat in VASP isn't wholly independent.", "caveats": ["The learned potential treated Sm as Y. DFT has Sm with its 4f shell in the core, so the edges leave out any 4f levels.", "By our own rule, a cell is partly crystallised if its cations' strongest Bragg peak is over half a perfect crystal's. Glassy ones have 0.15 to 0.4 of it, and some lie between.", "The hybrid's gaps of these glasses can miss those of real films by about 2 eV either way. Silica's is 9.9 eV against a measured 8.9 (Afanas'ev and Stesmans, 2000)."], "quench_ps": 14.1, "partly_crystallised": false, "density_g_cm3": 3.708, "optical_permittivity_zz": 4.37, "gap_ev": {"r2scan": 3.309, "hse06": 4.493, "dielectric_dependent_pbe0": 5.055, "dielectric_dependent_pbe0_with_vibrations": 4.956}, "cations": {"Sm": {"anions_around": 7.0, "median_bond_angstrom": 2.427}, "Ti": {"anions_around": 5.194, "median_bond_angstrom": 1.904}}, "largest_force_left_ev_angstrom": 0.05, "structure_from_learned_potential": {"lattice_angstrom": [[11.239, 0.0, 0.0], [0.0, 11.239, 0.0], [0.0, 0.0, 11.239]], "sites_fractional": [["O", 0.8523, 0.3739, 0.9002], ["Ti", 0.7947, 0.688, 0.6587], ["Ti", 0.57, 0.6264, 0.7834], ["Ti", 0.0012, 0.4197, 0.9628], ["O", 0.3318, 0.0539, 0.9812], ["O", 0.3281, 0.5565, 0.9781], ["O", 0.2458, 0.5452, 0.498], ["Ti", 0.7044, 0.2436, 0.1912], ["Ti", 0.437, 0.9675, 0.0684], ["Ti", 0.5204, 0.4371, 0.1876], ["O", 0.6803, 0.0354, 0.7283], ["O", 0.0452, 0.2805, 0.5207], ["Ti", 0.4484, 0.7347, 0.2205], ["Ti", 0.1006, 0.038, 0.7664], ["O", 0.4804, 0.5667, 0.5097], ["O", 0.7643, 0.821, 0.8173], ["O", 0.6208, 0.7243, 0.6454], ["O", 0.0388, 0.7669, 0.2591], ["Ti", 0.7325, 0.3863, 0.7928], ["O", 0.5009, 0.7708, 0.3695], ["Ti", 0.8657, 0.0295, 0.2983], ["Sm", 0.9084, 0.7732, 0.414], ["O", 0.8238, 0.0504, 0.8962], ["O", 0.2815, 0.2229, 0.1381], ["O", 0.5269, 0.4649, 0.8076], ["O", 0.955, 0.5048, 0.1007], ["O", 0.4573, 0.8952, 0.7531], ["Ti", 0.1325, 0.0502, 0.3345], ["O", 0.4139, 0.6555, 0.7025], ["Ti", 0.2065, 0.6556, 0.9344], ["O", 0.963, 0.1064, 0.6966], ["O", 0.9157, 0.3899, 0.3589], ["Ti", 0.3244, 0.8014, 0.7537], ["O", 0.8561, 0.2961, 0.155], ["O", 0.4907, 0.3947, 0.0379], ["O", 0.4291, 0.141, 0.4114], ["O", 0.4456, 0.0583, 0.2006], ["Ti", 0.3844, 0.2128, 0.2677], ["O", 0.0628, 0.3429, 0.7613], ["O", 0.6428, 0.2552, 0.8335], ["O", 0.1985, 0.9113, 0.6963], ["O", 0.0802, 0.7749, 0.5359], ["Ti", 0.8304, 0.9418, 0.7475], ["O", 0.0071, 0.1653, 0.2865], ["O", 0.7244, 0.1275, 0.3073], ["O", 0.5362, 0.2656, 0.2261], ["Sm", 0.6938, 0.8236, 0.0026], ["O", 0.52, 0.5998, 0.1801], ["O", 0.8157, 0.637, 0.5172], ["Sm", 0.9271, 0.1477, 0.0348], ["O", 0.6868, 0.4237, 0.2206], ["O", 0.1256, 0.723, 0.0618], ["Ti", 0.8514, 0.4598, 0.2329], ["O", 0.7021, 0.1686, 0.0515], ["O", 0.3127, 0.3303, 0.5852], ["O", 0.4319, 0.1164, 0.6351], ["O", 0.5772, 0.6934, 0.921], ["O", 0.2915, 0.661, 0.2621], ["O", 0.8588, 0.8488, 0.611], ["Ti", 0.4006, 0.4336, 0.9074], ["O", 0.998, 0.972, 0.3918], ["O", 0.383, 0.4091, 0.2891], ["O", 0.3442, 0.7997, 0.5545], ["O", 0.5603, 0.9204, 0.5224], ["O", 0.5728, 0.989, 0.9625], ["Ti", 0.9622, 0.2656, 0.6566], ["Ti", 0.671, 0.1083, 0.8966], ["Ti", 0.1804, 0.832, 0.1955], ["Ti", 0.2299, 0.1801, 0.9962], ["O", 0.1002, 0.0852, 0.9198], ["O", 0.8649, 0.6207, 0.2663], ["Ti", 0.0572, 0.3058, 0.3606], ["Ti", 0.0467, 0.7683, 0.7022], ["O", 0.094, 0.5337, 0.9125], ["Ti", 0.3566, 0.5067, 0.6022], ["O", 0.3411, 0.8407, 0.1323], ["Ti", 0.223, 0.3172, 0.7371], ["O", 0.9965, 0.9016, 0.7941], ["O", 0.2042, 0.0413, 0.5016], ["Ti", 0.2663, 0.5189, 0.3343], ["O", 0.2245, 0.886, 0.3507], ["O", 0.2994, 0.2903, 0.8892], ["Ti", 0.4969, 0.7291, 0.536], ["O", 0.2964, 0.4669, 0.7564], ["O", 0.0765, 0.2871, 0.0152], ["O", 0.2208, 0.2075, 0.3611], ["O", 0.8615, 0.7488, 0.0545], ["O", 0.8145, 0.3299, 0.6643], ["O", 0.5613, 0.8532, 0.1579], ["Ti", 0.2097, 0.8741, 0.5137], ["O", 0.8796, 0.0016, 0.1477], ["O", 0.1369, 0.4383, 0.2956], ["O", 0.1767, 0.6934, 0.7673], ["Ti", 0.5357, 0.9956, 0.6591], ["Ti", 0.3176, 0.1654, 0.5323], ["Sm", 0.5836, 0.9667, 0.3348], ["O", 0.2077, 0.1564, 0.7019], ["O", 0.1427, 0.989, 0.1767], ["O", 0.3131, 0.7879, 0.9085], ["O", 0.9435, 0.6556, 0.729], ["O", 0.7243, 0.5544, 0.7574], ["O", 0.7733, 0.9016, 0.3449], ["Ti", 0.9658, 0.6751, 0.1366]]}, "structure_after_r2scan": {"lattice_angstrom": [[11.21, 0.025, 0.083], [0.025, 11.067, -0.153], [0.083, -0.153, 11.459]], "sites_fractional": [["O", 0.8464, 0.3774, 0.9016], ["Ti", 0.7962, 0.6781, 0.6511], ["Ti", 0.5736, 0.6326, 0.7841], ["Ti", 0.0012, 0.4188, 0.9532], ["O", 0.3285, 0.0534, 0.9844], ["O", 0.3325, 0.5611, 0.9769], ["O", 0.2406, 0.5498, 0.5037], ["Ti", 0.7042, 0.2438, 0.1906], ["Ti", 0.4303, 0.9648, 0.0685], ["Ti", 0.5178, 0.4338, 0.1847], ["O", 0.6817, 0.035, 0.7317], ["O", 0.0358, 0.2838, 0.5245], ["Ti", 0.4551, 0.7354, 0.2203], ["Ti", 0.1003, 0.0379, 0.7653], ["O", 0.4756, 0.5637, 0.5087], ["O", 0.7643, 0.8066, 0.8095], ["O", 0.6225, 0.7192, 0.6393], ["O", 0.0451, 0.7576, 0.2587], ["Ti", 0.7255, 0.3872, 0.7982], ["O", 0.5065, 0.7682, 0.369], ["Ti", 0.8651, 0.0324, 0.3043], ["Sm", 0.9065, 0.7686, 0.4107], ["O", 0.8124, 0.0225, 0.9066], ["O", 0.2787, 0.232, 0.1353], ["O", 0.5357, 0.4668, 0.8137], ["O", 0.9583, 0.4982, 0.0982], ["O", 0.4572, 0.902, 0.7494], ["Ti", 0.1328, 0.0497, 0.3386], ["O", 0.417, 0.6568, 0.7059], ["Ti", 0.2111, 0.6587, 0.9329], ["O", 0.9582, 0.1099, 0.7076], ["O", 0.9132, 0.397, 0.3555], ["Ti", 0.3261, 0.8036, 0.7533], ["O", 0.8586, 0.2926, 0.1555], ["O", 0.4868, 0.3908, 0.0372], ["O", 0.4309, 0.1472, 0.409], ["O", 0.429, 0.0594, 0.2003], ["Ti", 0.3768, 0.2161, 0.266], ["O", 0.0601, 0.3512, 0.7656], ["O", 0.6372, 0.2533, 0.8416], ["O", 0.2025, 0.9133, 0.6934], ["O", 0.0834, 0.7756, 0.5351], ["Ti", 0.8267, 0.9323, 0.7456], ["O", 0.006, 0.1676, 0.2943], ["O", 0.7253, 0.1356, 0.3087], ["O", 0.5344, 0.2626, 0.2223], ["Sm", 0.7082, 0.8347, 0.0039], ["O", 0.5252, 0.5992, 0.1747], ["O", 0.8149, 0.6225, 0.5115], ["Sm", 0.9277, 0.1349, 0.035], ["O", 0.6858, 0.4233, 0.2159], ["O", 0.1338, 0.7236, 0.0639], ["Ti", 0.8513, 0.459, 0.2272], ["O", 0.7053, 0.1634, 0.0522], ["O", 0.3071, 0.3344, 0.5859], ["O", 0.4316, 0.1239, 0.6319], ["O", 0.5777, 0.7032, 0.9192], ["O", 0.2947, 0.6636, 0.2669], ["O", 0.8521, 0.8427, 0.6067], ["Ti", 0.4052, 0.4336, 0.9068], ["O", 0.997, 0.9727, 0.3933], ["O", 0.3823, 0.4106, 0.2889], ["O", 0.3462, 0.795, 0.5533], ["O", 0.5591, 0.9207, 0.5262], ["O", 0.5636, 0.9923, 0.9621], ["Ti", 0.9593, 0.2681, 0.6628], ["Ti", 0.6657, 0.1048, 0.9002], ["Ti", 0.1856, 0.8253, 0.202], ["Ti", 0.2305, 0.1853, 0.995], ["O", 0.1049, 0.0784, 0.9173], ["O", 0.8603, 0.6245, 0.2538], ["Ti", 0.0523, 0.3116, 0.3678], ["Ti", 0.0514, 0.7601, 0.6977], ["O", 0.0936, 0.5395, 0.9144], ["Ti", 0.3529, 0.5123, 0.6032], ["O", 0.3441, 0.8337, 0.1316], ["Ti", 0.2218, 0.3213, 0.74], ["O", 0.9952, 0.8973, 0.7844], ["O", 0.2055, 0.0446, 0.5024], ["Ti", 0.2672, 0.5237, 0.3417], ["O", 0.2277, 0.8855, 0.3543], ["O", 0.3014, 0.2905, 0.8866], ["Ti", 0.5014, 0.7304, 0.5317], ["O", 0.3038, 0.4675, 0.7597], ["O", 0.076, 0.2869, 0.0065], ["O", 0.2207, 0.2097, 0.3609], ["O", 0.8792, 0.745, 0.0425], ["O", 0.8085, 0.3252, 0.671], ["O", 0.5623, 0.8587, 0.1595], ["Ti", 0.2129, 0.8747, 0.5154], ["O", 0.8767, 0.9922, 0.1564], ["O", 0.1373, 0.4436, 0.3039], ["O", 0.1813, 0.6924, 0.7661], ["Ti", 0.5364, 0.0027, 0.6597], ["Ti", 0.3193, 0.1699, 0.5292], ["Sm", 0.5764, 0.9791, 0.3383], ["O", 0.2011, 0.1599, 0.7011], ["O", 0.1436, 0.9856, 0.1854], ["O", 0.3131, 0.7957, 0.9059], ["O", 0.9489, 0.6448, 0.7138], ["O", 0.7264, 0.5542, 0.7552], ["O", 0.7703, 0.9089, 0.353], ["Ti", 0.9736, 0.6697, 0.1307]]}, "run_times": ["r²SCAN and HSE06 on the channel's crystal in our DFT code (8 atoms): 26 s on 16 vCPUs (Intel Xeon).", "melt and quench of the insulator on the channel with PET-MAD, 10 runs (219 atoms): 432 to 1,311 s each on 16 vCPUs (AMD EPYC, Intel Xeon).", "r²SCAN relaxation of the stack in our DFT code, 10 runs (219 atoms): 181 to 573 s each on 16 vCPUs (Intel Xeon).", "melt, quench and vibrations of the glass with PET-MAD, on its energy's gradient, 6 runs (103 atoms): 3,541 to 3,720 s each on 4 vCPUs (AMD EPYC).", "r²SCAN relaxation of the glass in our DFT code, 6 runs (103 atoms): 161 to 478 s each on 16 vCPUs (AMD EPYC).", "levels of the glass in our DFT code, once with HSE06 and twice with dielectric-dependent PBE0, 6 runs (103 atoms): 294 to 560 s each on 16 vCPUs (AMD EPYC, Intel Xeon)."]}